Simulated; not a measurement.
{"formula": "Ba2CeGaS5", "space_group": "Cmc2_1", "property": "band gap", "method": {"name": "HSE06, without phonons or spin–orbit coupling", "program": "dft", "known_error": "We have no test on such magnets, and in our tests on 44 magnetic insulators of 3d metals HSE06 missed the measured gap by 0.7 eV on average."}, "notes": ["Whether the gap is direct is judged in the zone of the magnetic cell, which is twice as large as the crystal's primitive cell and folds its bands.", "The remaining notes are on the crystal's structure and ground state.", "r²SCAN leaves the 4f electron of trivalent Ce at the Fermi level, which can make an insulator a metal. A partly filled 4f shell has several states in r²SCAN, and a calculation can end in one that is up to 0.1 eV per atom above the lowest.", "r²SCAN+rVV10 can choose the wrong magnetic order, or give one to a crystal that really has none."], "values": {"band_gap_eV": 2.11, "gap_type": "direct", "least_direct_gap_eV": 2.11}, "structure": {"cell": {"a": 4.122, "b": 18.055, "c": 13.016}, "sites": [["Ba", "4a", 0, 0.117, 0], ["Ba", "4a", 0, 0.1281, 0.3495], ["Ce", "4a", 0, 0.1978, 0.6537], ["Ga", "4a", 0, 0.4472, 0.2653], ["S", "4a", 0, 0.0329, 0.6726], ["S", "4a", 0, 0.2975, 0.0096], ["S", "4a", 0, 0.3223, 0.3095], ["S", "4a", 0, 0.348, 0.6729], ["S", "4a", 0, 0.495, 0.9154]], "relaxed_in": "r²SCAN+rVV10", "starting_structure": "a calculated one from the Alexandria database"}, "ground_state": {"method": "r²SCAN+rVV10", "program": "dft", "energy_above_hull_meV_per_atom": 27, "band_gap_eV": 0.13, "magnetic_order": "antiferromagnetic"}, "run_times": {"this_property": ["HSE06 single point with band energies (36 atoms, 6 k-points, bands at 6 k-points, spin-polarised): 17 min on 32 vCPUs (Intel Xeon)."]}}